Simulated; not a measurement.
{"formula": "CuNb13O33", "space_group": "C2/m", "property": "surface energy and band edges", "of": {"face": "(0 0 1)", "terminations": ["O, with O at 0.38 Å and Nb at 0.87 Å beneath it as cut", "O, with Nb at 0.28 Å, O at 0.56 Å, O at 0.83 Å and NbO at 1.68 Å beneath it as cut"]}, "method": {"name": "r²SCAN on a slab", "program": "dft"}, "notes": ["The cut breaks 9.3 Nb–O (1.91 to 2.22 Å) bonds per nm², for the two new faces together.", "The slab's two sides differ, so its energy and stress are their means, and any pair of numbers is in the order of the terminations.", "The slab is bare and stoichiometric. A learned potential (PET-OMat) chose its cut.", "The remaining notes are on the crystal's structure and ground state.", "r²SCAN binds monovalent Cu in oxides too weakly against divalent Cu and the metal, by about 0.1 eV for each Cu atom in our test against measurement. So it makes Cu₂O unstable against CuO and Cu, though the real one is stable.", "r²SCAN puts Cu's and Ag's filled d levels too high, so such a compound's gap is typically 0.8 to 1.5 eV too narrow, and can close."], "caution": "Some of these results are doubtful; see the notes after them.", "structure": {"cell": {"a": 22.619, "b": 3.811, "c": 15.502, "beta": 91.55}, "sites": [["Cu", "2a", 0, 0, 0], ["Nb", "2c", 0, 0, 0.5], ["Nb", "4i", 0.0694, 0, 0.7285], ["Nb", "4i", 0.088, 0, 0.1805], ["Nb", "4i", 0.1389, 0, 0.9665], ["Nb", "4i", 0.156, 0, 0.4082], ["Nb", "4i", 0.2242, 0, 0.6384], ["Nb", "4i", 0.2927, 0, 0.8726], ["O", "2d", 0, 0.5, 0.5], ["O", "4i", 0.0125, 0, 0.2116], ["O", "4i", 0.0345, 0, 0.6198], ["O", "4i", 0.0731, 0, 0.0486], ["O", "4i", 0.0825, 0, 0.4531], ["O", "4i", 0.102, 0, 0.8649], ["O", "4i", 0.129, 0, 0.2896], ["O", "4i", 0.1526, 0, 0.6931], ["O", "4i", 0.1821, 0, 0.113], ["O", "4i", 0.1959, 0, 0.5267], ["O", "4i", 0.2235, 0, 0.9307], ["O", "4i", 0.2512, 0, 0.3624], ["O", "4i", 0.2664, 0, 0.7637], ["O", "4i", 0.3201, 0, 0.5989], ["O", "4i", 0.3456, 0, 0.0028], ["O", "4i", 0.3884, 0, 0.8336], ["O", "4i", 0.4294, 0, 0.2536]], "relaxed_in": "r²SCAN", "starting_structure": "a measured one from the Crystallography Open Database", "slab": {"atoms": 94, "thickness_A": 31.0, "surface_cell": {"a": 3.81, "b": 11.47, "gamma": 99.6}}}, "values": {"mean_surface_energy_J_per_m2": null, "ionisation_energy_eV": null, "electron_affinity_eV": null}, "ground_state": {"method": "r²SCAN", "program": "dft", "energy_above_hull_meV_per_atom": 3, "magnetic_order": "none"}, "notes_on_the_results": {"notes": ["As cut, the slab has an electric field inside, from a polar cut or from charge that passes between its sides, and it wasn't relaxed. Another termination of this face needn't have one. Such a field tilts a slab's levels, and makes its energy depend on its thickness. So its figures are unreliable, and none is given as a value."], "on_the_method": {"known_error": "None applies, since it gives no value."}}, "run_times": {"this_property": ["The learned potential PET-OMat, first guess at the structure, which DFT may not use (47 atoms): 16 s on 4 vCPUs (AMD EPYC).", "The learned potential PET-OMat, screening and relaxations of candidate slabs, 4 runs: from 5.6 min (at most 128 atoms, 1 face) to 13 min (at most 128 atoms, 8 faces) on 16 vCPUs (AMD EPYC), summing to 38 min.", "r²SCAN relaxation in a fixed cell, 6 runs (cell with vacuum): from 42 s (47 atoms, 10 k-points, 9 steps) to 4.8 min (94 atoms, 20 k-points, 9 steps) on 16 vCPUs (AMD EPYC), summing to 14 min.", "r²SCAN single point, 15 runs: from 17 s (47 atoms, 24 k-points) to 10 min (94 atoms, 75 k-points, cell with vacuum) on 16 vCPUs (AMD EPYC), summing to 37 min.", "r²SCAN single point (47 atoms, 4 k-points, cell with vacuum): 40 s on 4 vCPUs (AMD EPYC).", "r²SCAN single point with band energies, 4 runs: from 13 s (47 atoms, 40 k-points, bands at 1 k-point) to 5.3 min (188 atoms, 16 k-points, bands at 15 k-points, cell with vacuum) on 16 vCPUs (AMD EPYC), summing to 7.2 min.", "HSE06 single point with band energies (47 atoms, 20 k-points, bands at 3 k-points): 79 s on 32 vCPUs (AMD EPYC).", "HSE06 single point (47 atoms, 4 k-points, cell with vacuum): 11 min on 16 vCPUs (AMD EPYC).", "HSE06 single point (94 atoms, 5 k-points, cell with vacuum): 24 min on 32 vCPUs (AMD EPYC).", "Together these used 42 vCPU-hours.", "These runs were for 5 cuts of its faces together."]}}